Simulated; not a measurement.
{"formula": "GeAsSe", "space_group": "C2/m", "property": "point defect", "of": {"defect": "Sb on Se's site"}, "method": {"name": "r²SCAN+rVV10 supercell at one k-point, searched from several starting structures in PBEsol, corrected for its size, and set against HSE06's band edges", "program": "VASP 6.6.1, with our DFT code for the band edges and the permittivity, and pydefect 0.10.1 for the correction", "known_error": "Twenty-four acceptors' levels were 0.26 eV from measured ones on average, and mostly too deep; formation energies were 0.5 eV off for Schottky and Frenkel pairs, nearly all in halides, and a like calculation of neutral oxygen vacancies was 0.8 eV off."}, "notes": ["Charges from +1 to −1 were calculated, in a supercell of 48 atoms whose images lie 10.2 Å apart. There, at one mean-value k-point, away from Γ, VASP relaxed seven defect structures with PBEsol, and then, with r²SCAN+rVV10, the best at each charge that the defect held. A relaxation stops, often at its first step in the second functional, once it is predicted to gain under 4 meV more in the first or 8 meV in the second, and that gain is counted. One that runs out of steps may have up to 50 meV left. The size correction (after Kumagai and Oba) uses a static permittivity of 8.3 to 14.9 by axis."], "caution": "Some of these results are doubtful; see the notes after them.", "structure": {"cell": {"a": 11.511, "b": 3.84, "c": 6.773, "beta": 93.78}, "sites": [["Ge", "4i", 0.0514, 0, 0.2916], ["As", "4i", 0.4003, 0, 0.9192], ["Se", "4i", 0.1454, 0, 0.6151]], "relaxed_in": "r²SCAN+rVV10", "starting_structure": "a calculated one from the Alexandria database"}, "values": {"host_band_gap_eV": 1.08, "stable_charges": [1, 0], "transition_levels": [{"charges": "+1/0", "above_valence_band_eV": 0.52, "below_conduction_band_eV": 0.56}], "formation_energy_with_fermi_level_at_valence_band_top_eV": {"+1": 0.32, "0": 0.83, "-1": 2.26}, "formation_energy_with_fermi_level_in_mid_gap_eV": 0.83, "growth_for_these_energies": {"favours_the_defect": "most", "chemical_potentials_from_elements_at_0_K_eV": {"Sb": -0.09, "Se": -0.42}, "in_equilibrium_with": ["the phases into which the crystal would decompose, in its place", "solid GeAs₂ from the Materials Project", "solid GeSe from Alexandria", "solid Sb₂Se₃ from the Materials Project"]}, "unpaired_electrons": {"+1": 0, "0": 1}}, "ground_state": {"method": "r²SCAN+rVV10", "program": "our DFT code", "energy_above_hull_meV_per_atom": 59, "magnetic_order": "none"}, "notes_on_the_results": {"notes": ["Aligned by the mean electrostatic potential, HSE06's valence-band top lies 0.22 eV below r²SCAN+rVV10's, and its conduction-band bottom 0.20 eV above r²SCAN+rVV10's, whose gap is 0.66 eV with the supercell's settings. Unless it is said below, a deep level stays put while those edges move, so its depth changes by that edge's shift.", "No negative state was found to be stable in the gap (though the crossing (0/−1) lies only 0.35 eV inside the conduction band).", "At a charge of 0, with one unpaired electron and 49% of the atoms' spin on one Sb, it has 2 Ge at 2.62 to 2.65 Å, where Se had 2 Ge at 2.38 Å, and lies 0.3 Å off the site. At a charge of +1, it has 2 Ge at 2.65 to 2.68 Å and 1 Se at 3.00 Å, where Se had 2 Ge at 2.38 Å, and lies 0.4 Å off the site.", "These energies put the crystal 36 meV per atom above its competing phases of other formulas, so it is taken as level with them, which narrows the chemical potentials' range or fixes them.", "At a charge of −1, where it isn't stable, the last carriers may be the band's own, which only so small a cell holds near the defect. Only the nearest neighbours are listed, so longer bonds may be left out.", "The remaining notes are on the crystal's structure and ground state.", "The crystal lies 59 meV per atom above another structure of this formula, a measured one (COD 1524563) in space group Pnna.", "At its size, the gap in r²SCAN+rVV10 is typically 20 to 40% too narrow, by our tests, and can be under half the real one."]}, "run_times": {"this_property": ["Our DFT code, r²SCAN single point, 2 runs (6 atoms): 5 s (60 k-points) and 12 s (288 k-points) on 4 vCPUs (AMD EPYC).", "Our DFT code, r²SCAN single point with band energies (6 atoms, 162 k-points, bands at 235 k-points): 8 s on 16 vCPUs (AMD EPYC).", "Our DFT code, r²SCAN single point with band energies, 3 runs (6 atoms): from 8 s (162 k-points, bands at 15 k-points) to 12 s (162 k-points, bands at 50 k-points) on 4 vCPUs (AMD EPYC), summing to 30 s.", "Our DFT code, HSE06 single point with band energies (6 atoms, 108 k-points, bands at 6 k-points): 99 s on 16 vCPUs (AMD EPYC).", "Our DFT code, r²SCAN DFPT Γ-point phonons, permittivity and Born charges with their ground state (6 atoms, 288 k-points, further k-points of its own for the field's response): 87 s on 16 vCPUs (AMD EPYC).", "pydefect, finite-size charge corrections, 6 runs: 2 to 3 s each on 4 vCPUs (AMD EPYC), summing to 16 s.", "Its runs, timed or not, include those on the perfect crystal, and any on an element, but not those behind its hull of competing phases."]}}